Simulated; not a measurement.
{"formula": "Ti3Pd12Al", "space_group": "P4/mmm", "property": "optical response and colour of a metal", "method": {"name": "r²SCAN", "program": "dft", "known_error": "In our tests on 21 metals, its reflectance near 633 nm missed the measured one by 4 percentage points in the median, but by 19 to 28 in copper, TiN and AuAl₂, and in an earlier test by 38 in VN."}, "notes": ["The spectrum is that of independent particles, without local fields or spin–orbit coupling. The free electrons' damping isn't calculated, but taken as 0.1 eV. The transitions between bands are smeared by 0.1 eV, and their lifetimes, which would smooth peaks and dips, are left out.", "A reflectance is a flat surface's at normal incidence, and the colour is that of its mirror reflection in daylight. They and ε are means over polarisations. The film is free-standing and has that mean ε, and the sunlight is AM1.5G. The sphere is far smaller than the wavelength, and a value for a range is a mean over photon energy. The dip is the lowest clear local minimum from 390 to 750 nm, and its place is only rough.", "The lowest plasmon is taken as the first energy at which ε₁ rises through zero with an ε₂ under 2, or under 5 if that zero is sharp. The strongest peak of energy loss can lie far higher. Over 8 eV ε₁ often grazes zero, so the plasmon can be many eV wide, and another zero could have counted. Its energy hasn't been tested against measurement."], "values": {"unscreened_plasma_energy_of_free_electrons_eV": 2.3, "least_unscreened_plasma_energy_over_polarisations_eV": 1.62, "polarisation_of_plasmon_and_onset": "across c", "lowest_plasmon_eV": 21.04, "interband_onset_eV": null, "reflectance_percent": {"450 nm": 60, "550 nm": 66, "633 nm": 68, "650 nm": 67}, "permittivity_at_633_nm": {"ε1": -1.8, "ε2": 49}, "dip_in_reflectance": {"wavelength_nm": 480, "reflectance_percent": 58}, "interband_ε2": {"0.5 eV": 25, "0.75 eV": 20, "1 eV": 31, "1.25 eV": 39, "1.5 eV": 54, "2 eV": 47, "3 eV": 27, "5 eV": 6.3}, "plasmonic_quality_−ε1/ε2_at_633_nm": 0.04, "colour_CIELAB": {"L*": 85, "a*": 2, "b*": 4, "C*": 5}, "sunlight_absorbed_by_an_opaque_piece_percent": 37, "daylight_through_a_10_nm_film_percent": 12, "width_of_hyperbolic_range_eV": 0.0, "absorption_of_a_small_sphere_in_water_um2_per_um3": {"400 to 700 nm": 8.6, "700 to 1350 nm": 1.9}, "mean_interband_ε2_from_800_to_2500_nm": 33}, "structure": {"cell": {"a": 3.89, "c": 15.539}, "sites": [["Ti", "1a", 0, 0, 0], ["Ti", "2g", 0, 0, 0.2547], ["Pd", "1c", 0.5, 0.5, 0], ["Pd", "1d", 0.5, 0.5, 0.5], ["Pd", "2h", 0.5, 0.5, 0.2495], ["Pd", "4i", 0, 0.5, 0.1246], ["Pd", "4i", 0, 0.5, 0.3743], ["Al", "1b", 0, 0, 0.5]], "relaxed_in": "r²SCAN", "starting_structure": "a calculated one from the Alexandria database"}, "ground_state": {"method": "r²SCAN", "program": "dft", "energy_above_hull_meV_per_atom": 0, "magnetic_order": "none"}, "notes_on_the_results": {"notes": ["The free electrons' plasma energy is 2.30 eV (2.6 across c and 1.6 along c). The plasmon is given for light polarised across c, where the crystal conducts best. That polarisation's ε₁ first rises through zero at 0.40 eV, but with an ε₂ of 33 that is too damped to count as a plasmon. The lowest zero that is sharp, or has little loss, is the plasmon at 21.04 eV.", "Up to 8 eV, the mean ε₂ of the transitions between bands has a local peak of 54 at 1.6 eV. For light polarised across c, the ε₂ of the transitions between bands is already over 1 at 0.3 eV, the lowest energy that is looked at, so no onset is given. A clear window, in which it stays under 1 just above the plasmon, is looked for only where the plasmon lies under 5 eV.", "The absorption of a small sphere of it in water has no strong, clear peak between 0.5 and 5 eV, but rises to 85 μm² per μm³ by 5 eV. The sphere's plasmon needs ε₁ near −3.5 and a small ε₂.", "From 0.3 eV, the lowest energy that is looked at, to 0.40 eV, ε₁ is negative for one polarisation and positive for another. But to count as hyperbolic it has to be larger in size than ε₂ in both, and no such range is 0.05 eV wide. Within that stretch it comes nearest at 0.30 eV, where ε is −22 + 54i across c and 27 + 63i along c."]}, "run_times": {"this_property": ["r²SCAN single point with independent-particle optics (16 atoms, 256 k-points, 128-point k-mesh for the optics, 275 bands, k·p interpolation between the k-points): 6.5 min on 4 vCPUs (Intel Xeon)."]}}